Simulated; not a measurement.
{"title": "A matched pair for the selective deposition of HfO₂: Hf(NEtMe)₄, with no inhibitor, on Cu(111) and on Si₂N₂O", "precursor": "Hf(NEtMe)₄ [tetrakis(ethylmethylamido)hafnium]", "series": ["Selective deposition: each precursor, with no inhibitor, on two surfaces. The first is bare Cu(111), and the second is amorphous Si₂N₂O with 1.7 NH₂, 3.4 OH and 3.4 NH per nm²", "Selective deposition: Hf(NEtMe)₄ [tetrakis(ethylmethylamido)hafnium], with no inhibitor, on two surfaces. The first is bare Cu(111), and the second is each member in turn"], "method": "Plane-wave PAW DFT, on periodic slabs. Learned potentials quenched any glass and proposed the poses and paths, and r²SCAN+rVV10 refined the lowest, so it gives the structures, bond lengths and charges. The other functionals' energies are single points on those structures, with hybrids only where the slab has a gap. A lower pose or path may exist, and only a few sorts of first reaction were searched.", "known_errors": "Such calculations failed our test of whether they predict a measured selectivity. A kinetic rule, which we fixed beforehand, turned their energies into a call of growth on one surface, on the other, or with no selectivity. It was right for 22 of 50 published cases (44%), where always saying “no selectivity” is right for 25. Of the 25 selective cases it got 6 and had 3 backwards, and it called 9 of the other 25 selective. Where all the functionals agreed it was right for 19 of 38. On 24 further cases it got 11, as does that same guess. This tests the slabs, the energies and that rule together, and says nothing of any one energy's accuracy. The simpler comparisons of rates that are given here weren't tested themselves, and neither they nor the methods' agreement should be read as a forecast of whether or where a film grows. Each surface is one small, ideal patch, which is taken to stay as it is. A rate is that of the most reactive site that was found, however scarce, so a face with few such sites can seem as reactive as one with many. Steps, grain boundaries, dirt, later reactions, the precursor's decomposition in the gas and the growth of nuclei are left out, so a ratio of first steps' rates isn't a film's selectivity. This method's transition states missed our check against measurements: r²SCAN+rVV10 put 18 of 19, mostly of small molecules on silicon and metals, lower against the gas than experiments do, and was off by 0.38 eV on average (76% of their mean size, or 3.7 decades in a rate at 250 °C), and rev-vdW-DF2 by 0.30 eV (59%). A second check judged r²SCAN+rVV10's mean errors by pass marks that we fixed beforehand. Its measurements are mostly of small molecules, and its desorptions mostly of weakly bound ones, near 200 K. The 55 free-energy barriers to desorption from metals were 22% off, mostly too high, which passes, but is no better than guessing one value for all (rev-vdW-DF2 was 30% off, mostly too low, and misses). Without Au and Ag r²SCAN+rVV10's error is 32%, which would miss. The 31 on bare oxides and graphite were 18% off, which passes (rev-vdW-DF2 was 29% off, and misses). The 20 prefactors of desorption were 1.5 decades off, mostly too high, which only just passes, but is no better than guessing one value for all. The 16 free-energy barriers to a first reaction on metals were 26% off, mostly too low, which misses (rev-vdW-DF2 was 26% off, mostly too low, and misses). The 14 free-energy barriers to a layer's decomposition on metals were 51% off, mostly too high, which misses, and is no better than guessing one value for all (rev-vdW-DF2 was 50% off, and misses). The worst was four times too high, in a perfect layer that left its fragments no free site, and 3 more layers gave no value. The 10 chances that a precursor reacts at a collision were 4.2 decades off, too high in 8, which misses, and is no better than guessing one value for all (rev-vdW-DF2 was 4.0 decades off, too high in 8, and misses). About half of those references are our estimates from the dose that saturates a face, whereas the calculation is for its best site. The 12 chances that H₂ or CH₄ reacts at a collision with a metal were 1.6 decades off, too high in 12, which passes (rev-vdW-DF2 was 1.0 decades off, too high in 10, and passes). The 43 full layers' densities were 27% off, which misses. On metals the outcome was right for 42 of 43 molecules that react on heating, and 18 of 27 that leave whole, which misses. Another 5 of its slowest cases hadn't ended. No rate was checked for a precursor of Mo, Ru or Hf, on a native oxide, or for any precursor on a layer. The Si₂N₂O slab isn't in its lowest form. The values here count from the slab as it was prepared, unless they say otherwise.", "definitions": "Energies are electronic ones, in eV, with no zero-point term. A binding energy, a top and a reaction energy count from the surface and the molecule apart, and are negative where they lie lower. A reaction's top is its highest saddle, or what stands in for one, and its products may lie higher still. Its barrier is that top above the whole molecule's bound state, as it's given. No barrier was searched between that state and the gas or a path's start, so the desorption barrier is taken as the binding's size. A reaction's values are those of the site where its path was followed, and its product may lie lower at another. A table of the fastest reaction's rates takes each method's own fastest at each temperature. A star marks what is bound to the surface, and ·H a molecule or ligand that has taken up a hydrogen.", "rates": {"about": "Rates are by transition-state theory, from each named method's energies on r²SCAN+rVV10's structures, with a value for each temperature. The spread is the range of the methods' logarithms. rev-vdW-DF2 and optB88-vdW are close kin, so their agreement shows little. Gases are ideal, with their translation, rigid rotation, symmetry number and spin. Calculated vibrations are r²SCAN+rVV10's harmonic ones, of the whole molecule and of the surface's light atoms that it engages. A small imaginary one counts as real, and any under 50 cm⁻¹ is raised to that. Estimated vibrations come from a rule of ours, which turns a gas's rigid motions into soft vibrations and is fitted to calculated ones, so their prefactors are only typical ones. On 919 calculated states, most of them outside that fit, it misses the free energy's thermal part by 12% on average (about 13-fold in a rate at 280 °C), and by far more with bulky ligands, so it's shifted to match a like calculated state where there is one. Every site is taken to cover 0.2 nm², to match the calculated one, to ignore its neighbours and to trap each molecule that strikes it while it's empty. Desorption follows from that by detailed balance. “At once” marks a constant over kT/h, about 10¹³ s⁻¹, where this theory fails and no spread is given. A reaction's rate is how fast an unreacted site is converted for good, if that were its only reaction. A product can fall back until its by-product leaves, or until a further step uses it up, which is assumed to take a second. Only the time that a site spends unreacted is counted, so a rate can exceed that step's. A reaction with no barrier, whose product lies below the bound molecule, is taken straight from the gas, with no wait as that molecule, so its rate is an upper limit. An H atom that splits off an arriving molecule on a metal is assumed not to return. The rate includes the wait for a molecule, so it can't exceed the collisions, and methods that all reach that limit may still differ on the barrier. Tunnelling, other conformers and a weakly bound molecule's free gliding are left out, so the spread isn't the whole error. These are single steps on an ideal face, and not rates of growth.", "celsius": [150, 250, 350], "pressures_Pa": {"precursor": 10}}, "surfaces": {"Cu(111)": {"is": "bare Cu(111)", "work_function_eV": {"r²SCAN+rVV10": 4.94}}, "Si₂N₂O": {"is": "amorphous Si₂N₂O with 1.7 NH₂, 3.4 OH and 3.4 NH per nm²", "note": "This is one patch of 1.2 nm² of one glass, whose sites differ from each other and from other patches'. Its top has tetrahedra that share an edge, which may be unusually reactive.", "slab's_band_edges_from_the_vacuum_eV": {"r²SCAN+rVV10": {"highest_filled": -5.58, "lowest_empty": -1.13}, "HSE06-D3(BJ)": {"highest_filled": -6.24, "lowest_empty": -1.03}}}}, "precursor_on_the_clean_surfaces": {"Cu(111)": {"cell": "1.48 nm², 108 atoms before the gas, 3×3 k-points and 510 eV", "whole_molecule": {"held_by": "3 bonds between its Hf and the face's Cu and 2 bonds between its N and the face's Cu", "shortest_distances_Å": {"its Hf to the face's Cu": 3.02, "its N to the face's Cu": 2.22}, "its_most_stretched_bond": "Hf–N, by 4%", "bader_charge_of_the_bound_molecule_e": 0.11, "binding_energy_eV": {"r²SCAN+rVV10": -1.93, "rev-vdW-DF2": -1.32, "optB88-vdW": -1.54, "spread": "0.61 eV (32%)"}, "vibrations": "calculated", "desorption": {"log10_prefactor_per_second_at_250_C": 21.7, "log10_rate_constant_per_second": {"r²SCAN+rVV10": [-0.3, 3.9, 6.7], "rev-vdW-DF2": [6.9, 9.7, 11.6], "optB88-vdW": [4.3, 7.7, 9.9], "spread": [7.2, 5.8, 4.9]}}}, "fastest_reaction_by_r²SCAN+rVV10_at_250_C": {"equation": "Hf(NEtMe)₄ → C₁₂H₃₁HfN₄* + H*, by C–H scission", "doubts": ["Some of these results are doubtful; see the notes after them."], "sort": "scission of one of its C–H bonds", "lengths_at_its_top_Å": {"C–H, parting": 1.64}, "bader_charge_of_the_gas's_atoms_at_its_end_e": 0.3, "barrier_eV": {"r²SCAN+rVV10": 0.6, "rev-vdW-DF2": 0.56, "optB88-vdW": 0.61, "spread": "0.05 eV (8%)"}, "top_eV": {"r²SCAN+rVV10": -1.33, "rev-vdW-DF2": -0.76, "optB88-vdW": -0.93, "spread": "0.57 eV (43%)"}, "reaction_energy_eV": {"r²SCAN+rVV10": -1.64, "rev-vdW-DF2": -1.05, "optB88-vdW": -1.23, "spread": "0.59 eV (36%)"}, "vibrations": "calculated and estimated", "log10_prefactor_per_second_at_250_C": 13.6, "notes_on_the_results": {"doubts": ["By r²SCAN+rVV10 at 250 °C its H could return within a second, so its rate holds only if that H is carried off."]}}, "log10_rate_of_the_fastest_reaction_per_site_per_second": {"r²SCAN+rVV10": [4.1, 4.1, 4.0], "rev-vdW-DF2": [4.1, 3.6, 2.6], "optB88-vdW": [4.1, 4.0, 3.7], "spread": [0.0, 0.5, 1.4]}, "other_reactions": [{"equation": "Hf(NEtMe)₄ → Hf(NEtMe)₃* + NEtMe*", "doubts": ["Some of these results are doubtful; see the notes after them."], "r²SCAN+rVV10": {"top_eV": -1.52, "reaction_energy_eV": -2.09}, "notes_on_the_results": {"doubts": ["At 250 °C its product mostly falls back.", "Its reaction energy is that of a lower form of the product, to which no way was calculated."]}}]}, "Si₂N₂O": {"cell": "1.18 nm², 115 atoms before the gas, 1×1 k-points and 540 eV", "doubts": ["Some of these results are doubtful; see the notes after them."], "whole_molecule": {"held_by": "3 hydrogen bonds between its N and the face's H", "shortest_distances_Å": {"its N to the face's H": 1.64}, "its_most_stretched_bond": "Hf–N, by 3%", "bader_charge_of_the_bound_molecule_e": 0.13, "binding_energy_eV": {"r²SCAN+rVV10": -1.36, "rev-vdW-DF2": -1.14, "optB88-vdW": -1.58, "HSE06-D3(BJ)": -1.4, "ωB97M-V": -1.41, "spread": "0.44 eV (32%)"}, "vibrations": "calculated", "desorption": {"log10_prefactor_per_second_at_250_C": 22.4, "log10_rate_constant_per_second": {"r²SCAN+rVV10": [7.5, 10.4, 12.3], "rev-vdW-DF2": [10.1, 12.4, "at once"], "optB88-vdW": [4.8, 8.2, 10.5], "HSE06-D3(BJ)": [7.0, 9.9, 11.9], "ωB97M-V": [6.9, 9.9, 11.9], "spread": [5.3, 4.2, null]}}}, "fastest_reaction_by_r²SCAN+rVV10_at_250_C": {"equation": "O–H* + Hf(NEtMe)₄ → O–Hf(NEtMe)₃* + HNEtMe", "doubts": ["Some of these results are doubtful; see the notes after them."], "sort": "exchange of its NEtMe with the face's O–H", "reaction_energy_with_the_by_product_in_the_gas_eV": {"r²SCAN+rVV10": -1.51, "rev-vdW-DF2": -1.38, "optB88-vdW": -1.68, "HSE06-D3(BJ)": -1.71, "ωB97M-V": -1.6, "spread": "0.33 eV (22%)"}, "the_same_with_the_product_settled_to_a_lower_form_which_the_rates_do_not_use_eV": {"r²SCAN+rVV10": -1.69, "rev-vdW-DF2": -1.56, "optB88-vdW": -1.85, "HSE06-D3(BJ)": -1.86, "ωB97M-V": -1.75, "spread": "0.30 eV (18%)"}, "desorption_barrier_of_the_by_product_eV": {"r²SCAN+rVV10": 0.84, "rev-vdW-DF2": 0.66, "optB88-vdW": 0.83, "HSE06-D3(BJ)": 0.67, "ωB97M-V": 0.9, "spread": "0.24 eV (29%)"}, "vibrations": "calculated", "notes_on_the_results": {"doubts": ["No barrier was found on the path to its product, so its rate is an upper limit.", "On its path the molecule comes near its periodic image, so the values include that contact."]}}, "log10_rate_of_the_fastest_reaction_per_site_per_second": {"r²SCAN+rVV10": [4.1, 4.1, 4.0], "rev-vdW-DF2": [4.1, 4.1, 4.0], "optB88-vdW": [4.1, 4.1, 4.0], "HSE06-D3(BJ)": [4.1, 4.1, 4.0], "ωB97M-V": [4.1, 4.1, 4.0], "spread": [0.0, 0.0, 0.0]}, "other_reactions": [{"equation": "N–H* + Hf(NEtMe)₄ → N–Hf(NEtMe)₃* + HNEtMe", "doubts": ["Some of these results are doubtful; see the notes after them."], "r²SCAN+rVV10": {"top_eV": -1.02, "reaction_energy_with_the_by_product_in_the_gas_eV": -1.04, "the_same_with_the_product_settled_to_a_lower_form_which_the_rates_do_not_use_eV": -1.25}, "notes_on_the_results": {"doubts": ["On its path the molecule comes near its periodic image, so the values include that contact."]}}], "notes_on_the_results": {"doubts": ["The bound molecule comes within 2.8 Å of its periodic image, so its energy includes that contact."]}}}, "comparison": {"about": "These are calculated steps on ideal slabs, and no forecast of whether or where a film grows, even where the methods agree. A rule that we built on such steps called 22 of 50 published cases of selective deposition rightly (44%), where always saying “no selectivity” gets 25. What follows comes from the same states as the rates above. The precursor's uptake is how often an empty site gains it for at least a second. Where the bound molecule stays that long, every collision is assumed to count, less any that a calculated saddle before that state turns back. Otherwise it's the collisions times the chance of its likeliest reaction that leaves its central atom there. It has a range where a product can fall back or carry that atom off, or where the whole molecule, if it ignored its neighbours, would fill most sites but leaves within a second, as the further step that uses that state up takes a second or no time. Where r²SCAN+rVV10 has a by-product leave within that second, its calculated exit is the further step, and gives no range.", "log10_of_the_precursor's_uptake_on_Cu(111)_over_that_on_Si₂N₂O": {"r²SCAN+rVV10": [0.0, 0.0, 0.0], "rev-vdW-DF2": [0.0, -0.4, -1.5], "optB88-vdW": [0.0, 0.0, -0.3], "spread": [0.0, 0.4, 1.5]}, "at_250_C": "By r²SCAN+rVV10, on Cu(111) the precursor is taken up by reacting (Hf(NEtMe)₄ → C₁₂H₃₁HfN₄* + H*, by C–H scission), at about 10^4 s⁻¹. On Cu(111) that holds only if the H that it loses doesn't return. On Si₂N₂O the precursor is taken up by reacting (O–H* + Hf(NEtMe)₄ → O–Hf(NEtMe)₃* + HNEtMe), at about 10^4 s⁻¹. On Si₂N₂O DFT didn't search for a barrier on the way to that path's start, so the rate may be too high. Its calculated uptake is within tenfold on the two by all 3 methods. It's over 1 s⁻¹ on both by all 3 methods."}, "run_times": {"about": "Measured hours of all the calculations that this pair draws on, most of which other records share. A card is a GPU.", "programs": ["dft", "dft", "PET-MAD-S 1.6.0", "simple-dftd3 1.7"], "r²SCAN+rVV10": {"core_hours": 1188.11}, "rev-vdW-DF2": {"core_hours": 57.01}, "optB88-vdW": {"core_hours": 53.95}, "HSE06-D3(BJ)": {"core_hours": 17.99}, "ωB97M-V": {"core_hours": 95.06, "card_hours": 0.01}, "searches, and other runs": {"core_hours": 237.43, "card_hours": 0.08}}}